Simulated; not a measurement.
{"formula": "MgInGaTe4", "space_group": "I-4", "property": "surface energy and band edges", "of": {"face": "(1 1 0)", "terminations": ["Te, with In at 0.11 Å beneath it as cut", "Te, with MgGa at 0.22 Å beneath it as cut"]}, "method": {"name": "r²SCAN+rVV10 on a slab", "program": "dft"}, "notes": ["The cut breaks 1.9 Ga–Te (2.63 Å), 1.9 In–Te (2.81 Å) and 1.9 Mg–Te (2.81 Å) bonds per nm², for the two new faces together.", "The slab's two sides differ, so its energy and stress are their means, and any pair of numbers is in the order of the terminations.", "The slab is bare and stoichiometric. A learned potential (PET-OMat) chose its cut.", "The values leave out spin–orbit coupling.", "The remaining notes are on the crystal's structure and ground state.", "The gap in r²SCAN+rVV10 is typically 20 to 30% too narrow, by our tests.", "With spin–orbit coupling a gap in r²SCAN+rVV10 is usually too narrow, so it needn't be nearer the real one than the gap without."], "caution": "Some of these results are doubtful; see the notes after them.", "structure": {"cell": {"a": 6.189, "c": 12.177}, "sites": [["Mg", "2a", 0, 0, 0], ["In", "2c", 0, 0.5, 0.25], ["Ga", "2b", 0, 0, 0.5], ["Te", "8g", 0.2128, 0.2621, 0.6313]], "relaxed_in": "r²SCAN+rVV10", "starting_structure": "a calculated one, made by putting other elements into a structure from the Materials Project or the Crystallography Open Database and relaxing it with the learned potential PET-OMat", "slab": {"atoms": 42, "thickness_A": 26.3, "surface_cell": {"a": 7.5, "b": 7.5, "gamma": 108.6}}}, "values": {"mean_surface_energy_J_per_m2": null, "ionisation_energy_eV": null, "electron_affinity_eV": null}, "ground_state": {"method": "r²SCAN+rVV10", "program": "dft", "energy_above_hull_meV_per_atom": 0, "magnetic_order": "none"}, "notes_on_the_results": {"notes": ["As cut, the slab has an electric field inside, from a polar cut or from charge that passes between its sides, and it wasn't relaxed. Another termination of this face needn't have one. Such a field tilts a slab's levels, and makes its energy depend on its thickness. So its figures are unreliable, and none is given as a value."], "on_the_method": {"known_error": "None applies, since it gives no value."}}, "run_times": {"this_property": ["The learned potential PET-OMat, first guess at the structure, which DFT may not use (7 atoms): 11 s on 4 vCPUs (AMD EPYC).", "The learned potential PET-OMat, screening and relaxations of candidate slabs, 4 runs (at most 128 atoms): from 77 s (1 face) to 5.6 min (14 faces) on 16 vCPUs (AMD EPYC), summing to 10 min.", "r²SCAN+rVV10 single point, 27 runs: from 15 s (42 atoms, 4 k-points, cell with vacuum) to 3.5 min (42 atoms, 64 k-points, cell with vacuum) on 16 vCPUs (AMD EPYC), summing to 30 min.", "r²SCAN+rVV10 single point, 7 runs: from 7 s (7 atoms, 4×4×4 k-mesh) to 32 s (14 atoms, 40 k-points) on 4 vCPUs, summing to 1.8 min.", "r²SCAN+rVV10 relaxation in a fixed cell, 4 runs (cell with vacuum): from 47 s (42 atoms, 4 k-points, 7 steps) to 2.5 min (56 atoms, 9 k-points, 7 steps) on 16 vCPUs (AMD EPYC), summing to 5.7 min.", "r²SCAN+rVV10 single point with band energies, 2 runs (cell with vacuum): 2.0 min (56 atoms, 16 k-points, bands at 20 k-points) and 4.7 min (84 atoms, 6 k-points, bands at 14 k-points) on 16 vCPUs (AMD EPYC).", "r²SCAN+rVV10 single point with band energies, 2 runs (7 atoms, bands at 1 k-point): 10 s (4×4×4 k-mesh) and 11 s (32 k-points) on 4 vCPUs.", "HSE06 single point with band energies (7 atoms, 4×4×4 k-mesh, bands at 2 k-points): 24 s on 16 vCPUs (AMD EPYC).", "HSE06 single point, 2 runs (cell with vacuum): 2.0 min (56 atoms, 2 k-points) and 2.0 min (42 atoms, 4 k-points) on 16 vCPUs (AMD EPYC).", "Together these used 16 vCPU-hours.", "These runs were for 8 cuts of its faces together."]}}